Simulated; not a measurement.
{"formula": "Ca2YHfBi4", "space_group": "P2/m", "property": "plasma frequency and Fermi velocity", "method": {"name": "r²SCAN+rVV10", "program": "The DFT code and BoltzTraP2 26.3.1", "known_error": "In our tests on 28 metals, its plasma frequencies missed the measured ones by 13% in the median and were mostly too high, most of all in the magnets Fe and FeSn, at 1.7 and 2.6 times the measured."}, "notes": ["BoltzTraP2 interpolated the bands from 241 irreducible k-points. The sums over the Fermi surface are at 300 K, without spin–orbit coupling. The plasma frequency is Drude's, unscreened. All electrons are taken to have one mean free path λ, which isn't calculated. Correlations that make electrons heavier are left out."], "values": {"plasma_frequency_eV": 2.83, "rms_fermi_velocity_1e5_m_per_s": 5.83, "resistivity_times_mean_free_path_1e-16_ohm_m2": 38.4, "lowest_plasma_frequency_eV": 2.23, "highest_plasma_frequency_eV": 3.1, "resistivity_times_mean_free_path_along_best_axis_1e-16_ohm_m2": 30.7, "resistivity_times_mean_free_path_along_worst_axis_1e-16_ohm_m2": 70.3}, "structure": {"cell": {"a": 7.583, "b": 4.346, "c": 7.883, "beta": 108.34}, "sites": [["Ca", "1a", 0, 0, 0], ["Ca", "1e", 0.5, 0.5, 0], ["Y", "1f", 0, 0.5, 0.5], ["Hf", "1g", 0.5, 0, 0.5], ["Bi", "2m", 0.2569, 0, 0.7356], ["Bi", "2n", 0.2682, 0.5, 0.2708]], "relaxed_in": "r²SCAN+rVV10", "starting_structure": "a calculated one from the Alexandria database"}, "ground_state": {"method": "r²SCAN+rVV10", "program": "dft", "energy_above_hull_meV_per_atom": 26, "magnetic_order": "none"}, "notes_on_the_results": {"notes": ["The plasma frequency is 3.10 eV along b, 3.08 along a and 2.23 normal to the ab plane, with a root mean square of 2.83. On their own k-mesh, these sums have 0.28 states per eV and atom at the Fermi level.", "The resistivity times λ is 30.7 × 10⁻¹⁶ Ω m² along b, 31.9 along a and 70.3 normal to the ab plane, with a harmonic mean of 38.4."]}, "run_times": {"this_property": ["r²SCAN+rVV10 single point with band energies, 3 runs (8 atoms, 200 k-points): from 12 s (bands at 91 k-points) to 14 s (bands at 320 k-points) on 16 vCPUs (AMD EPYC), summing to 38 s.", "BoltzTraP2, band interpolation and Boltzmann transport, 2 runs (8 atoms, 4 bands): 3 s (91 irreducible k-points) and 4 s (241 irreducible k-points) on 4 vCPUs (AMD EPYC).", "Together these used 11 vCPU-minutes."]}}